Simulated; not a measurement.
{"formula": "BaPtF", "space_group": "R-3m", "property": "Bader charges", "method": {"name": "r²SCAN, with Bader's analysis of the density", "program": "our DFT code", "known_error": "In our tests on over 100 crystals, our DFT code's and VASP's mean charges of an element differed by 0.01 e in the median, and by about 0.3 e at most, in perchlorates, where our DFT code's match a calculation with all the electrons."}, "notes": ["A Bader charge is not an oxidation state: in a salt it's usually smaller, and in an alloy it also counts how the atoms share the space.", "Our own script averages the atoms' charges, and gives any maximum of the density on a bond between two like atoms of a non-metal or metalloid to those atoms.", "The values leave out spin–orbit coupling."], "caution": "The crystal's structure or ground state is in some doubt; see the notes after the results.", "values": {"mean_charges_e": {"Ba": 1.55, "Pt": -0.69, "F": -0.86}, "mean_basin_volumes_Å3": {"Ba": 25.7, "Pt": 25.9, "F": 16.6}}, "structure": {"cell": {"a": 4.382, "c": 25.036}, "sites": [["Ba", "6c", 0, 0, 0.0934], ["Pt", "6c", 0, 0, 0.3346], ["F", "6c", 0, 0, 0.2007]], "relaxed_in": "r²SCAN", "starting_structure": "a calculated one from the Alexandria database"}, "ground_state": {"method": "r²SCAN", "program": "our DFT code", "energy_above_hull_meV_per_atom": 66, "magnetic_order": "none"}, "notes_on_the_results": {"notes": ["The remaining notes are on the crystal's structure and ground state.", "In our tests on compounds of Rh, Ir, Pd, Pt or Au with oxygen or a halogen, so narrow a gap in r²SCAN was typically 45 to 65% narrower than HSE06's, which may itself be too wide."]}, "run_times": {"this_property": ["Our DFT code, r²SCAN single point with Bader charges (6 atoms, 338 k-points): 10 s on 4 vCPUs (AMD EPYC)."]}}